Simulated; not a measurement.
{"material": "Pm-3n V₃Sn(100) on Fddd TiSi₂(111)", "family": "joints between two conductors", "design": {"substrate": "TiSi2", "film": "V3Sn", "fit": 1}, "method": "One abrupt interface between two stoichiometric slabs in vacuum, at 0 K, with the film strained to the substrate. Indices are on the axes of each space group's standard setting. Each crystal was relaxed beforehand in r²SCAN+rVV10 in VASP. The learned potential PET-MAD ranked its faces and endings, and with D3 chose the arrangement, and but for magnetic metals and some other magnets set the film's thinning and inner displacements and each slab's far face, which DFT holds as they are. r²SCAN+rVV10 in our DFT code (PAW, 480 eV, dipole correction) relaxed up to 6 Å on each side of the interface, and the same atoms of each slab alone, for up to three pairs of endings. The values are those of the pair with the highest work of separation less the cost of its two cuts, which is the potential's less what the bare slabs gain in DFT.", "check_against_measurements": {"summary": "The works were compared with published values for 30 pairs. The 6 pairs of solid elements, whose values rest on estimated surface energies, were 0.27 J/m² off (root mean square), but the 24 of a metal on a carbide, nitride or boride, mostly measured as liquid drops and then raised by 28% (the median by which the solid metals' calculated surface energies exceed their liquids' measured surface tensions), were 1.3 J/m² too high on average, and their differences hardly beat predicting none (1.15 against 1.26 J/m²). The work functions of 41 faces, nearly all of elements, were 0.31 eV off, and 0.11 eV too low on average. Works between other compounds, and the distance, are unchecked. About a fifth of the library was added after this comparison: most of its magnets, ordered alloys and semimetals, every crystal of over 24 atoms, and those with Pr, Nd or a noble gas.", "properties": {"work of separation": {"bar": "missed, with an error in a change of 1.18 J/m², against a bar of 0.45 and 1.44 for predicting no change", "least_change_taken_as_resolved": "1.45 J/m²"}, "contact potential": {"bar": "missed, with an error in a change of 0.41 eV, against a bar of 0.30 and 0.82 for predicting no change", "least_change_taken_as_resolved": "0.45 eV"}}}, "warnings": ["Nothing tests how far the two crystals would react in time, or whether this interface could be grown. Other faces, endings or oxygen contents can give very different values."], "caution": "Some of these results are doubtful; see the notes after them.", "substrate": {"formula": "TiSi2", "space_group": "Fddd", "lattice_lengths_A": [4.777, 8.226, 8.508], "face": "(111)", "cells_in_the_ending": 1, "outer_planes_before_relaxing": "Si, Si at 0.9 Å, Ti at 1.3 Å, Ti at 2.2 Å (the cut goes through a plane of Si₂, and leaves it partly filled, with Si)", "on_the_relaxed_bare_face": "each element's outermost atom lies at a depth of 0.0 Å for Si and 1.0 Å for Ti", "bare_work_function_eV": 4.58}, "film": {"formula": "V3Sn", "space_group": "Pm-3n", "lattice_lengths_A": [4.928, 4.928, 4.928], "face": "(100)", "cells_in_the_ending": 1, "outer_planes_before_relaxing": "V, V₂Sn at 1.2 Å, V at 2.5 Å", "on_the_relaxed_bare_face": "each element's outermost atom lies at a depth of 0.0 Å for V and 0.9 Å for Sn", "note": "The lattice lengths are the unstrained crystal's, and the bare levels the strained film's.", "bare_work_function_eV": 3.63}, "fit": "4 cells of V₃Sn(100) on 4 of TiSi₂(111), with [010] along [1-10], in 90.0 Å² and 176 atoms; the film is strained by −3.5% and −4.0% in the plane and +3.6% along its normal", "values": {"work_of_separation_J_per_m2": 3.59, "shortest_distance_across_A": 2.34, "contact_potential_eV": -0.95}, "standard_errors": {}, "definitions": {"work_of_separation_J_per_m2": "The energy to part the interface into two relaxed slabs, with the film still strained.", "shortest_distance_across_A": "The shortest distance between an atom of the substrate and one of the film.", "contact_potential_eV": "The film's work function less the substrate's, on the bare faces that join."}, "search": ["the learned potential PET-MAD, with D3's dispersion, relaxed 32 placings of 2 pairs of endings, and has a work of separation of 4.09 J/m² for this one", "TiSi₂ ends, before relaxing and in one cell of its face, in Si, Si at 0.9 Å, Ti at 1.3 Å, Ti at 2.2 Å (the cut goes through a plane of Si₂, and leaves it partly filled, with Si)", "V₃Sn ends, before relaxing and in one cell of its face, in V, V₂Sn at 1.2 Å, V at 2.5 Å"], "other_endings": ["in the same DFT with V₃Sn ending in V₂Sn, V at 1.2 Å, V₂Sn at 2.5 Å, which ranks 0.87 J/m² behind: contact potential −0.07 eV and work of separation 2.69 J/m², with a bare work function of 4.50 eV for V₃Sn and V–Si nearest across (its joined cell's furthest atom, of Si, moved 0.74 Å)"], "bonding": "shortest distance across 2.34 Å (V–Si, the film's atom first); contacts within 1.17 times their covalent radii and 0.7 Å of both atoms' shortest: V–Si 31.1 per nm² at 2.34–3.07 Å, Sn–Si 4.4 per nm² at 2.57–2.75 Å, V–Ti 10.0 per nm² at 2.60–3.22 Å, Sn–Ti 2.2 per nm² at 3.23–3.31 Å", "structure": {"cell_A": [[4.756, 0.0, 0.0], [0.042, 18.916, 0.0], [0.0, 0.0, 40.32]], "symbols": "Si Si Ti Ti Si Si Si Si Ti Ti Si Si Si Si Ti Ti Si Si Si Si Ti Ti Si Si Si Si Ti Ti Si Si Si Si Ti Ti Si Si Si Si Ti Ti Si Si Si Si Ti Ti Si Si Si Si Ti Ti Si Si Si Si Ti Ti Si Si Si Si Ti Ti Si Si Si Si Ti Ti Si Si Si Si Ti Ti Si Si Si Si Ti Ti Si Si Si Si Ti Ti Si Si Si Si Ti Ti Si Si V V Sn V V V Sn V V V Sn V V V Sn V V V Sn V V V Sn V V V Sn V V V Sn V V V Sn V V V Sn V V V Sn V V V Sn V V V Sn V V V Sn V V V Sn V V V Sn V V V Sn V V V Sn V V V Sn V V V Sn V", "substrate_atoms": 96, "positions_from_the_learned_potential_A": [[2.44, 18.16, 7.01], [0.13, 2.03, 7.59], [1.26, 4.31, 7.93], [2.44, 1.54, 8.73], [3.68, 3.76, 9.34], [0.09, 0.94, 10.07], [1.22, 3.17, 10.35], [2.37, 0.41, 11.32], [3.63, 2.58, 11.63], [1.24, 4.51, 12.54], [1.26, 1.99, 12.86], [3.64, 3.9, 13.79], [3.58, 1.4, 14.07], [1.2, 3.32, 15.0], [1.22, 0.79, 15.32], [3.61, 2.72, 16.23], [3.7, 0.17, 16.51], [1.28, 2.12, 17.49], [2.39, 4.34, 17.8], [3.53, 1.56, 18.44], [0.06, 3.7, 19.05], [1.64, 0.76, 20.04], [2.36, 3.13, 20.57], [4.18, 1.57, 20.75], [3.59, 3.97, 7.01], [1.33, 6.76, 7.59], [2.46, 9.04, 7.93], [3.64, 6.27, 8.73], [0.12, 8.48, 9.34], [1.29, 5.67, 10.07], [2.42, 7.9, 10.35], [3.57, 5.14, 11.32], [0.07, 7.31, 11.63], [2.44, 9.24, 12.54], [2.46, 6.72, 12.86], [0.08, 8.63, 13.79], [0.02, 6.13, 14.07], [2.4, 8.04, 15.0], [2.42, 5.52, 15.32], [4.75, 7.44, 16.26], [0.09, 4.89, 16.5], [2.38, 6.84, 17.53], [3.47, 9.08, 17.83], [4.67, 6.17, 18.5], [1.06, 8.42, 19.07], [2.44, 5.57, 20.03], [3.12, 7.95, 20.53], [0.16, 6.38, 20.81], [0.04, 8.7, 7.01], [2.53, 11.49, 7.59], [3.66, 13.77, 7.93], [0.08, 11.0, 8.73], [1.32, 13.21, 9.34], [2.49, 10.4, 10.07], [3.62, 12.63, 10.35], [4.77, 9.87, 11.32], [1.27, 12.04, 11.63], [3.64, 13.97, 12.54], [3.66, 11.45, 12.86], [1.28, 13.36, 13.79], [1.22, 10.86, 14.07], [3.6, 12.77, 15.0], [3.62, 10.25, 15.32], [1.21, 12.17, 16.25], [1.23, 9.62, 16.5], [3.57, 11.57, 17.47], [4.7, 13.99, 17.63], [1.19, 10.88, 18.55], [2.27, 13.22, 18.98], [3.32, 10.43, 20.05], [4.58, 12.65, 19.54], [0.9, 11.13, 20.97], [1.24, 13.43, 7.01], [3.73, 16.22, 7.59], [0.1, 18.5, 7.93], [1.28, 15.72, 8.73], [2.52, 17.94, 9.34], [3.69, 15.13, 10.07], [0.06, 17.36, 10.35], [1.22, 14.6, 11.32], [2.47, 16.77, 11.63], [0.08, 18.7, 12.54], [0.1, 16.18, 12.86], [2.48, 18.09, 13.79], [2.42, 15.59, 14.07], [0.04, 17.5, 15.0], [0.06, 14.98, 15.32], [2.47, 16.92, 16.23], [2.44, 14.38, 16.53], [0.15, 16.39, 17.48], [1.31, 18.57, 17.77], [2.4, 15.8, 18.6], [3.77, 18.01, 19.01], [4.76, 15.31, 19.94], [1.78, 17.2, 20.54], [2.38, 14.82, 20.94], [0.98, 11.24, 33.01], [3.83, 11.24, 33.01], [2.4, 8.88, 33.31], [4.78, 8.89, 31.88], [2.4, 9.99, 30.64], [2.39, 7.79, 30.63], [4.78, 11.25, 30.5], [4.77, 8.89, 29.31], [1.15, 11.26, 28.04], [3.66, 11.26, 28.05], [2.4, 8.89, 28.04], [0.03, 8.87, 26.81], [2.46, 10.02, 25.57], [2.41, 7.75, 25.53], [0.06, 11.25, 25.6], [0.26, 8.9, 24.26], [1.39, 11.18, 23.29], [3.95, 11.31, 23.0], [2.7, 8.94, 23.03], [0.37, 8.82, 21.73], [0.97, 6.52, 33.01], [3.82, 6.52, 33.01], [2.39, 4.15, 33.31], [4.77, 4.16, 31.88], [2.39, 5.26, 30.64], [2.38, 3.06, 30.63], [4.77, 6.52, 30.5], [4.76, 4.16, 29.31], [1.14, 6.53, 28.04], [3.65, 6.53, 28.05], [2.39, 4.16, 28.04], [4.76, 4.15, 26.78], [2.39, 5.29, 25.53], [2.33, 3.04, 25.49], [0.02, 6.52, 25.51], [4.71, 4.16, 24.18], [1.22, 6.64, 23.04], [3.73, 6.53, 22.93], [2.34, 4.26, 22.98], [4.73, 4.0, 21.65], [0.96, 1.79, 33.01], [3.81, 1.79, 33.01], [2.42, 18.34, 33.31], [4.8, 18.35, 31.88], [2.38, 0.53, 30.64], [2.41, 17.24, 30.63], [4.76, 1.79, 30.5], [4.8, 18.35, 29.31], [1.13, 1.8, 28.04], [3.64, 1.8, 28.05], [2.42, 18.35, 28.04], [4.78, 18.35, 26.77], [2.32, 0.56, 25.52], [2.4, 17.26, 25.5], [4.71, 1.8, 25.49], [4.57, 18.37, 24.16], [0.89, 1.89, 22.86], [3.41, 1.81, 23.05], [2.16, 18.4, 22.96], [4.49, 18.17, 21.6], [0.99, 15.97, 33.01], [3.84, 15.97, 33.01], [2.41, 13.61, 33.31], [4.79, 13.62, 31.88], [2.41, 14.72, 30.64], [2.4, 12.52, 30.63], [4.79, 15.98, 30.5], [4.78, 13.62, 29.31], [1.16, 15.99, 28.04], [3.67, 15.98, 28.05], [2.41, 13.62, 28.04], [4.78, 13.67, 26.79], [2.42, 14.79, 25.6], [2.45, 12.47, 25.62], [4.79, 16.01, 25.43], [4.76, 13.6, 24.28], [1.03, 15.97, 22.75], [3.58, 15.99, 22.85], [2.37, 13.58, 23.17], [4.72, 13.4, 21.78]], "relaxed_positions_A": [[2.44, 18.16, 7.01], [0.13, 2.03, 7.59], [1.26, 4.31, 7.93], [2.44, 1.54, 8.73], [3.68, 3.76, 9.34], [0.09, 0.94, 10.07], [1.22, 3.17, 10.35], [2.37, 0.41, 11.32], [3.63, 2.58, 11.63], [1.24, 4.51, 12.54], [1.26, 1.99, 12.86], [3.64, 3.9, 13.79], [3.58, 1.4, 14.07], [1.2, 3.32, 15.0], [1.22, 0.79, 15.32], [3.61, 2.72, 16.24], [3.69, 0.17, 16.53], [1.28, 2.12, 17.5], [2.39, 4.34, 17.81], [3.52, 1.56, 18.47], [0.04, 3.71, 19.08], [1.68, 0.74, 20.12], [2.4, 3.13, 20.64], [4.19, 1.52, 20.8], [3.59, 3.97, 7.01], [1.33, 6.76, 7.59], [2.46, 9.04, 7.93], [3.64, 6.27, 8.73], [0.12, 8.48, 9.34], [1.29, 5.67, 10.07], [2.42, 7.9, 10.35], [3.57, 5.14, 11.32], [0.07, 7.31, 11.63], [2.44, 9.24, 12.54], [2.46, 6.72, 12.86], [0.08, 8.63, 13.79], [0.02, 6.13, 14.07], [2.4, 8.04, 15.0], [2.42, 5.52, 15.32], [4.75, 7.45, 16.26], [0.08, 4.9, 16.51], [2.38, 6.84, 17.53], [3.5, 9.08, 17.87], [4.68, 6.2, 18.51], [1.1, 8.4, 19.13], [2.44, 5.55, 20.03], [2.96, 7.9, 20.8], [0.11, 6.37, 20.82], [0.04, 8.7, 7.01], [2.53, 11.49, 7.59], [3.66, 13.77, 7.93], [0.08, 11.0, 8.73], [1.32, 13.21, 9.34], [2.49, 10.4, 10.07], [3.62, 12.63, 10.35], [4.77, 9.87, 11.32], [1.27, 12.04, 11.63], [3.64, 13.97, 12.54], [3.66, 11.45, 12.86], [1.28, 13.36, 13.79], [1.22, 10.86, 14.07], [3.6, 12.77, 15.0], [3.62, 10.25, 15.32], [1.18, 12.18, 16.25], [1.23, 9.62, 16.5], [3.54, 11.59, 17.48], [4.7, 13.95, 17.67], [1.17, 10.87, 18.59], [2.24, 13.2, 19.03], [3.33, 10.34, 20.09], [4.56, 12.6, 19.61], [0.93, 11.13, 21.04], [1.24, 13.43, 7.01], [3.73, 16.22, 7.59], [0.1, 18.5, 7.93], [1.28, 15.72, 8.73], [2.52, 17.94, 9.34], [3.69, 15.13, 10.07], [0.06, 17.36, 10.35], [1.22, 14.6, 11.32], [2.47, 16.77, 11.63], [0.08, 18.7, 12.54], [0.1, 16.18, 12.86], [2.48, 18.09, 13.79], [2.42, 15.59, 14.07], [0.04, 17.5, 15.0], [0.06, 14.98, 15.32], [2.45, 16.91, 16.24], [2.43, 14.38, 16.54], [0.14, 16.4, 17.48], [1.32, 18.58, 17.81], [2.38, 15.79, 18.66], [3.76, 18.0, 19.06], [4.77, 15.29, 19.98], [1.78, 17.18, 20.62], [2.38, 14.8, 21.01], [0.98, 11.22, 33.13], [3.83, 11.22, 33.13], [2.4, 8.85, 33.43], [4.78, 8.86, 32.0], [2.4, 9.96, 30.76], [2.39, 7.76, 30.75], [4.78, 11.22, 30.62], [4.77, 8.86, 29.43], [1.15, 11.23, 28.16], [3.66, 11.23, 28.17], [2.4, 8.86, 28.16], [0.03, 8.84, 26.91], [2.46, 10.02, 25.72], [2.43, 7.72, 25.64], [0.06, 11.25, 25.71], [0.28, 8.9, 24.36], [1.38, 11.16, 23.37], [3.93, 11.31, 23.1], [2.7, 8.93, 23.21], [0.35, 8.81, 21.79], [0.97, 6.49, 33.13], [3.82, 6.49, 33.13], [2.39, 4.12, 33.43], [4.77, 4.13, 32.0], [2.39, 5.23, 30.76], [2.38, 3.03, 30.75], [4.77, 6.49, 30.62], [4.76, 4.13, 29.43], [1.14, 6.5, 28.16], [3.65, 6.5, 28.17], [2.39, 4.14, 28.16], [4.76, 4.14, 26.88], [2.43, 5.26, 25.65], [2.32, 3.03, 25.58], [0.06, 6.5, 25.58], [4.75, 4.14, 24.26], [1.26, 6.63, 23.02], [3.75, 6.52, 23.01], [2.38, 4.24, 23.08], [4.78, 3.98, 21.67], [0.96, 1.76, 33.13], [3.81, 1.76, 33.13], [2.42, 18.31, 33.43], [4.8, 18.32, 32.0], [2.38, 0.5, 30.76], [2.41, 17.22, 30.75], [4.76, 1.77, 30.62], [4.8, 18.32, 29.43], [1.13, 1.77, 28.16], [3.64, 1.77, 28.17], [2.42, 18.32, 28.16], [4.79, 18.34, 26.87], [2.3, 0.54, 25.65], [2.36, 17.24, 25.58], [4.69, 1.78, 25.59], [4.53, 18.35, 24.24], [0.91, 1.89, 22.97], [3.41, 1.77, 23.08], [2.12, 18.38, 23.06], [4.45, 18.14, 21.65], [0.99, 15.94, 33.13], [3.84, 15.94, 33.13], [2.41, 13.58, 33.43], [4.79, 13.59, 32.0], [2.41, 14.69, 30.76], [2.4, 12.49, 30.75], [4.79, 15.95, 30.62], [4.78, 13.59, 29.43], [1.16, 15.96, 28.16], [3.67, 15.96, 28.17], [2.41, 13.59, 28.16], [4.79, 13.65, 26.9], [2.37, 14.78, 25.7], [2.44, 12.46, 25.7], [4.74, 16.0, 25.55], [4.79, 13.6, 24.38], [1.03, 15.92, 22.91], [3.56, 15.99, 22.92], [2.4, 13.55, 23.26], [4.72, 13.4, 21.8]], "largest_force_eV_per_A": 0.07}, "notes_on_the_results": {"warnings": ["The joined cell has rearranged, moving an atom of Si in TiSi₂ by 1.4 Å, and another search could end elsewhere."]}, "run_times": ["structure search with the learned potential PET-MAD and D3 (176 atoms): 527 s on 16 vCPUs (AMD EPYC).", "r²SCAN+rVV10 relaxation of a slab in our DFT code, 5 runs (80 to 176 atoms): 115 to 1,058 s each on 16 vCPUs (AMD EPYC, Intel Xeon).", "r²SCAN+rVV10 single point of a slab in our DFT code, 2 runs (176 atoms): 178 to 199 s each on 60 vCPUs (AMD EPYC, Intel Xeon).", "r²SCAN+rVV10 single point of a slab in our DFT code, 3 runs (80 to 96 atoms): 83 to 128 s each on 16 vCPUs (AMD EPYC)."]}